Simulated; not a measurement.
{"formula": "Cs3BP2", "space_group": "C2/c", "property": "lattice thermal conductivity", "of": {"temperature_K": 600}, "method": {"name": "the phonons' Boltzmann equation with three-phonon, four-phonon and isotope scattering, and wave-like tunnelling between branches, on forces from r²SCAN+rVV10", "program": "The DFT code, phono3py 4.13 and FourPhonon 1.3, with our own scripts for the force constants", "known_error": "In our tests near 300 K, some in PBEsol, crystals that were too anharmonic for this method or had imaginary modes came out at 0.3 to 4 times the measured value."}, "notes": ["An element's sites are numbered in the order in which the structure lists them.", "Wavevectors q are in the reciprocal axes of the conventional cell.", "The remaining notes are on the crystal's structure and ground state.", "The gap in r²SCAN+rVV10 is typically 20 to 30% too narrow, by our tests."], "caution": "Some of these results are doubtful; see the notes after them.", "structure": {"cell": {"a": 9.76, "b": 9.581, "c": 9.824, "beta": 109.77}, "sites": [["Cs", "4e", 0, 0.1593, 0.25], ["Cs", "8f", 0.2032, 0.4495, 0.9823], ["B", "4e", 0, 0.788, 0.25], ["P", "8f", 0.1188, 0.2142, 0.6481]], "relaxed_in": "r²SCAN+rVV10", "starting_structure": "a measured one from the Crystallography Open Database"}, "values": {"conductivity_W_per_m_K": null}, "ground_state": {"method": "r²SCAN+rVV10", "program": "dft", "energy_above_hull_meV_per_atom": 0, "magnetic_order": "none"}, "notes_on_the_results": {"notes": ["The conductivity isn't settled, since in displacements as large as thermal motion's at 600 K the cubic forces are 32.6% of the harmonic ones, and we trust force constants of the lattice at rest only up to 30%. The fitted force constants give no imaginary phonon.", "The calculation gives its phonons a mean width of 19.0% of their frequencies, counting none as over 100%, which is too wide for the method, whose limit is 8%. That width may be the method's error, since the crystal has stiff bonds, with phonons up to 1167 cm⁻¹, and where such bonds swing, as in a molecular ion, this method can overstate four-phonon scattering. Without four-phonon scattering, whose calculated rates are unsure once they are so high, the mean width would be 7.8%. The solution itself came to 0.35 W/(m K), as a mean over directions. That and the figures below may be far off, and count as no values. In our tests, crystals that were too anharmonic mostly came out at 0.4 to 0.9 times their measured conductivities, but CuI at 4 times. The force constants were fitted to the forces in 118 randomly displaced supercells, with Born charges found by perturbation theory with r²SCAN.", "By direction, the solution came to 0.46 W/(m K) along a, 0.24 along b and 0.42 along c, and its principal values are 0.24, 0.30 and 0.51. The lowest lies along b.", "The heat capacity is 1.10 MJ/(m³ K). In displacements as large as classical thermal motion's, the cubic forces are 33% of the harmonic ones. The strongest bonds set that figure, which says little of a loosely held atom. Over all the modes, most of which carry little heat, the phonons' widths are on average 19.0% of their frequencies, and would be 7.8% without four-phonon scattering. Four-phonon collisions make 29% of the scattering of those that carry the heat.", "Half of the heat is carried by phonons below 20 cm⁻¹, and nine tenths below 52, in a spectrum that reaches 1167 and whose widest gap runs from 501 to 1132. Half is carried by free paths of over 7.7 nm, in modes that hold 0.55% of the heat capacity. Half is carried by phonons that are faster than 1.5 km/s, and half by those that live longer than 4.9 ps. These medians follow whichever modes still carry the heat, so more scattering can raise them. Those figures are of the mean over directions. In the worst one, half of the heat is carried by modes that hold 0.28% of the heat capacity, and the carriers' velocities have a median component that way of 1.1 km/s, and their lifetimes a median of 5.1 ps. In the best, those are 0.38%, 1.1 km/s and 5.1 ps.", "By frequency, in steps of 10 cm⁻¹ from zero, the shares of the heat are 15, 36, 25, 8, 4, 4, 1 and 1%, with 5% above 80. By branch, counted from the lowest at each wavevector, the first 6 carry 22, 31, 26, 3, 2 and 1%, and the other 30 together 15%.", "These are the 8 modes with the largest shares of the heat on this mesh of 686 wavevectors, each with its number of equivalent wavevectors, its frequency, speed and lifetime, and their joint share: branch 3 at q = (0, 1/7, 0), ×2, 13 cm⁻¹, 2.5 km/s, 16 ps, 2.9%; branch 1 at q = (0, 0, 1/7), ×2, 8 cm⁻¹, 1.7 km/s, 35 ps, 2.7%; branch 2 at q = (1/7, 0, 0), ×2, 9 cm⁻¹, 1.7 km/s, 33 ps, 2.7%; branch 3 at q = (1/7, 0, −1/7), ×2, 17 cm⁻¹, 2.9 km/s, 11 ps, 2.6%; branch 3 at q = (0, 0, 1/7), ×2, 14 cm⁻¹, 2.7 km/s, 11 ps, 2.3%; branch 3 at q = (0, 1/7, 1/7), ×4, 20 cm⁻¹, 2.7 km/s, 6.7 ps, 2.3%; branch 3 at q = (1/7, 0, 0), ×2, 14 cm⁻¹, 2.6 km/s, 12 ps, 2.3%; branch 3 at q = (1/7, 1/7, 0), ×4, 19 cm⁻¹, 2.6 km/s, 6.9 ps, 2.2%. The modes nearest Γ also stand for the longer waves that the mesh misses, so their shares, and those of the lowest frequencies, depend on the mesh. The four-phonon rates are sampled at random, so the lifetime and share of a mode that is scattered mostly that way can be far off.", "It would be 23% higher without four-phonon scattering, the same with one isotope of each element, and the same by relaxation times. Tunnelling between modes gives 48% of it, or 0.17 W/(m K), which is left out of the shares of the heat above. Our own correction for the longest sound waves, which phono3py's mesh samples poorly, gives 8% of the conductivity. In grains of 100 nm, whose walls scatter every phonon, it is 0.32 W/(m K), or 91% as much. That includes 0.17 W/(m K) of tunnelling, which was calculated again with the walls' scattering added to the modes' widths. Of the heat in those grains, tunnelling aside, half is carried below 22 cm⁻¹ and nine tenths below 55, and the lowest three branches carry 77%. With tunnelling, the conductivity within such a grain is 0.43 W/(m K) along a, 0.22 along b and 0.39 along c. Tunnelling isn't calculated again for the mean values without four-phonon scattering and with one isotope of each element, but is held at 0.17 W/(m K).", "By the fitted force constants, the lowest optical mode at Γ is 38 cm⁻¹, with 97% of its kinetic energy on Cs (66% on Cs2 and 31% on Cs1); and the lowest mode of the waves that double the cell, at q = (0, 0, 1/2), is 23 cm⁻¹, with 86% of its kinetic energy on Cs (51% on Cs2 and 35% on Cs1) and 12% on P. Under 40 cm⁻¹ the fit can be off by tens of cm⁻¹, and can hide a weak instability. A mode can be low because its atoms are heavy, so these shares needn't show which atom is held most loosely.", "At 600 K its phonons are strongly damped. Heat then also shifts their frequencies, which is left out, and can change the value by a third or more. The widths and the four-phonon share may be too high, and the conductivity too low, since the crystal has stiff bonds, with phonons up to 1167 cm⁻¹, and where such bonds swing, as in a molecular ion, this method can overstate four-phonon scattering.", "A separate calculation of its harmonic spectrum, by frozen waves, found no imaginary mode at its own wavevectors."]}, "run_times": {"this_property": ["Drawing of randomly displaced supercells: 2 s on 4 vCPUs (AMD EPYC).", "r²SCAN+rVV10 single point, 122 runs: from 5 s (36 atoms, 6 k-points) to 32 s (60 atoms, 12 k-points) on 16 vCPUs (AMD EPYC), summing to 30 min.", "r²SCAN DFPT permittivity and Born charges with their ground state (12 atoms, 36 k-points, further k-points of its own for the field's response): 24 s on 16 vCPUs (AMD EPYC).", "phono3py and FourPhonon, phonon Boltzmann transport with three-phonon scattering and randomly sampled four-phonon processes, after a fit of force constants to given forces (12 atoms, 686 three-phonon q-points): 4.3 min on 16 vCPUs (AMD EPYC).", "Together these used 9.3 vCPU-hours."]}}